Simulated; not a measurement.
{"formula": "C26H16CuN4O4", "space_group": "P-1", "property": "electric field gradients and quadrupole couplings", "method": {"name": "r²SCAN+rVV10", "program": "dft", "known_error": "In our tests on 74 crystals, none a known magnet or with a U, 83 quadrupole couplings lay typically 10% from the measured ones, but small ones can be far off, and in four salts with nearly degenerate d orbitals Fe's Mössbauer splittings were mostly 1.6 to 3 times too large."}, "notes": ["The gradients are for atoms at rest. Vzz is the tensor's principal value of largest size. A coupling is the size of eQVzz/h, for the isotope's tabulated quadrupole moment Q (Stone, IAEA, INDC(NDS)-0833, 2021). A site's number counts its element's sites in the structure's order.", "The gradients are those of the magnetic state, whose order, uneven filling of the orbitals or slight distortion can give a site a gradient or an asymmetry that the structure's symmetry forbids. Where it makes a site's atoms differ, the largest is given. An NQR line leaves out the hyperfine field of that order, which would split it.", "Our tests had no ²H, and no ¹⁴N in a molecule. Where water or a CH₃, NH₃ or NH₄ group turns, a measured coupling is an average, and can be far smaller.", "The remaining notes are on the crystal's structure and ground state.", "r²SCAN binds monovalent Cu in oxides too weakly against divalent Cu and the metal, by about 0.1 eV for each Cu atom in our test against measurement. So it makes Cu₂O unstable against CuO and Cu, though the real one is stable.", "Without a U, the gap in r²SCAN+rVV10 of a compound with moments on an open d shell can be several times too narrow.", "r²SCAN+rVV10 can choose the wrong magnetic order, or give one to a crystal that really has none."], "caution": "Some of these results are doubtful; see the notes after them.", "values": {"sites": {"N1": {"Vzz_1e21_V_per_m2": -8.05, "asymmetry": 0.13, "isotope": "14N", "quadrupole_coupling_size_MHz": 3.98, "highest_NQR_line_MHz": 3.11}, "N2": {"Vzz_1e21_V_per_m2": -5.49, "asymmetry": 0.2, "isotope": "14N", "quadrupole_coupling_size_MHz": 2.71, "highest_NQR_line_MHz": 2.17}, "H1": {"Vzz_1e21_V_per_m2": 2.76, "asymmetry": 0.04, "isotope": "2H", "quadrupole_coupling_size_MHz": 0.191, "highest_NQR_line_MHz": 0.145}, "H2": {"Vzz_1e21_V_per_m2": 2.87, "asymmetry": 0.03, "isotope": "2H", "quadrupole_coupling_size_MHz": 0.198, "highest_NQR_line_MHz": 0.15}, "H3": {"Vzz_1e21_V_per_m2": 2.87, "asymmetry": 0.05, "isotope": "2H", "quadrupole_coupling_size_MHz": 0.199, "highest_NQR_line_MHz": 0.152}, "H4": {"Vzz_1e21_V_per_m2": 2.86, "asymmetry": 0.07, "isotope": "2H", "quadrupole_coupling_size_MHz": 0.197, "highest_NQR_line_MHz": 0.151}, "H5": {"Vzz_1e21_V_per_m2": 2.78, "asymmetry": 0.08, "isotope": "2H", "quadrupole_coupling_size_MHz": 0.192, "highest_NQR_line_MHz": 0.148}, "H6": {"Vzz_1e21_V_per_m2": 2.87, "asymmetry": 0.05, "isotope": "2H", "quadrupole_coupling_size_MHz": 0.198, "highest_NQR_line_MHz": 0.151}, "H7": {"Vzz_1e21_V_per_m2": 2.89, "asymmetry": 0.04, "isotope": "2H", "quadrupole_coupling_size_MHz": 0.199, "highest_NQR_line_MHz": 0.152}, "H8": {"Vzz_1e21_V_per_m2": 2.78, "asymmetry": 0.03, "isotope": "2H", "quadrupole_coupling_size_MHz": 0.192, "highest_NQR_line_MHz": 0.146}, "Cu": {"Vzz_1e21_V_per_m2": -3.92, "asymmetry": 0.2, "Vzz_axis": "at 84° to its shortest bond (to O)", "isotope": "63Cu", "quadrupole_coupling_size_MHz": 20.9, "highest_NQR_line_MHz": 10.5}, "C1": {"Vzz_1e21_V_per_m2": 3.41, "asymmetry": 0.46}, "C2": {"Vzz_1e21_V_per_m2": 3.32, "asymmetry": 0.95}, "C3": {"Vzz_1e21_V_per_m2": 3.39, "asymmetry": 0.05}, "C4": {"Vzz_1e21_V_per_m2": 3.07, "asymmetry": 0.07}, "C5": {"Vzz_1e21_V_per_m2": 2.93, "asymmetry": 0.35}, "C6": {"Vzz_1e21_V_per_m2": -3.75, "asymmetry": 0.06}, "C7": {"Vzz_1e21_V_per_m2": 3.09, "asymmetry": 0.28}, "C8": {"Vzz_1e21_V_per_m2": 2.92, "asymmetry": 0.29}, "C9": {"Vzz_1e21_V_per_m2": 3.24, "asymmetry": 0.93}, "C10": {"Vzz_1e21_V_per_m2": -2.14, "asymmetry": 0.26}, "C11": {"Vzz_1e21_V_per_m2": 3.42, "asymmetry": 0.35}, "C12": {"Vzz_1e21_V_per_m2": 3.12, "asymmetry": 0.1}, "C13": {"Vzz_1e21_V_per_m2": 3.41, "asymmetry": 0.07}, "O1": {"Vzz_1e21_V_per_m2": -14.1, "asymmetry": 0.2, "isotope": "17O", "quadrupole_coupling_size_MHz": 8.72, "highest_NQR_line_MHz": 2.59}, "O2": {"Vzz_1e21_V_per_m2": 10.5, "asymmetry": 0.47, "isotope": "17O", "quadrupole_coupling_size_MHz": 6.5, "highest_NQR_line_MHz": 1.87}}}, "structure": {"cell": {"a": 5.064, "b": 9.127, "c": 12.045, "alpha": 106.39, "beta": 85.09, "gamma": 99.7}, "sites": [["N", "2i", 0.1847, 0.5709, 0.2854], ["N", "2i", 0.2006, 0.8229, 0.9953], ["H", "2i", 0.0353, 0.3282, 0.133], ["H", "2i", -0.0555, 0.0766, 0.4485], ["H", "2i", 0.1645, 0.4468, 0.8608], ["H", "2i", 0.1816, 0.5944, 0.5772], ["H", "2i", 0.2112, 0.1933, 0.6259], ["H", "2i", 0.3221, 0.2604, 0.8683], ["H", "2i", 0.4472, 0.7181, 0.752], ["H", "2i", 0.4651, 0.9518, 0.1218], ["Cu", "1a", 0, 0, 0], ["C", "2i", 0.0787, 0.0873, 0.2323], ["C", "2i", 0.1248, 0.6823, 0.9238], ["C", "2i", 0.1375, 0.1472, 0.4449], ["C", "2i", 0.2402, 0.5547, 0.9217], ["C", "2i", 0.2355, 0.1696, 0.3383], ["C", "2i", 0.3137, 0.6263, 0.3657], ["C", "2i", 0.2841, 0.2134, 0.5434], ["C", "2i", 0.3718, 0.6675, 0.5716], ["C", "2i", 0.4001, 0.8378, 0.0662], ["C", "2i", 0.4686, 0.6942, 0.4654], ["C", "2i", 0.4408, 0.5676, 0.998], ["C", "2i", 0.4786, 0.2851, 0.9295], ["C", "2i", 0.4801, 0.2638, 0.3309], ["O", "2i", 0.1242, 0.0072, 0.7622], ["O", "2i", 0.1778, 0.1213, 0.1389]], "relaxed_in": "r²SCAN+rVV10", "starting_structure": "a measured one from the Crystallography Open Database"}, "ground_state": {"method": "r²SCAN+rVV10", "program": "dft", "energy_above_hull_meV_per_atom": 253, "magnetic_order": "ferromagnetic", "kind_of_order_is_decided_in_this_method": false}, "notes_on_the_results": {"notes": ["By Löwdin's projections, Cu's d orbitals hold 9.32 electrons, and dxy + dx²−y² − (dxz + dyz)/2 − dz² is −0.54, with z along the axis of Vzz. These counts move charge from anions to cations, so they compare only between sites with like neighbours, and to about 0.03 electron. A positive imbalance makes Vzz more positive, but uneven p orbitals, which aren't counted, often outweigh it.", "Where the asymmetry is near 1, Vzz's sign and axis say little.", "The remaining notes are on the crystal's structure and ground state.", "The crystal's relaxation moved far from the starting structure.", "Its volume ends 7% smaller than in the measured structure from which it began. The calculation leaves out thermal and zero-point expansion.", "The magnetic order is undecided, since the lowest states are too close to rank with confidence."]}, "run_times": {"this_property": ["r²SCAN+rVV10 single point with electric field gradients (51 atoms, 96 k-points, spin-polarised): 94 s on 16 vCPUs (AMD EPYC).", "r²SCAN+rVV10 single point (51 atoms, 96 k-points, spin-polarised): 1.9 min on 16 vCPUs (AMD EPYC).", "Together these used 55 vCPU-minutes."]}}